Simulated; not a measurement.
{"formula": "SrSn(IO3)6", "space_group": "R-3", "property": "electric field gradients and quadrupole couplings", "method": {"name": "r²SCAN", "program": "dft", "known_error": "In our tests on 74 crystals, 83 quadrupole couplings of various elements lay typically 10% from the measured ones, and within 25% four times in five, though small ones can be far off."}, "notes": ["The gradients are for atoms at rest. Vzz is the tensor's principal value of largest size. A coupling is the size of eQVzz/h, for the isotope's tabulated quadrupole moment Q (Stone, IAEA, INDC(NDS)-0833, 2021). A site's number counts its element's sites in the structure's order.", "Spin–orbit coupling is left out, which can move the gradients at and beside Sn and I. In our tests it moved some heavy elements' by next to nothing, and Bi's in Bi₂Se₃ by over half.", "The remaining notes are on the crystal's structure and ground state.", "The gap in r²SCAN is typically 20 to 30% too narrow, by our tests."], "values": {"sites": {"Sr": {"Vzz_1e21_V_per_m2": 5.75, "asymmetry": 0.0, "isotope": "87Sr", "quadrupole_coupling_size_MHz": 42.4, "highest_NQR_line_MHz": 7.07}, "Sn": {"Vzz_1e21_V_per_m2": -1.1, "asymmetry": 0.0}, "I": {"Vzz_1e21_V_per_m2": -59.8, "asymmetry": 0.48, "Vzz_axis": "at 53° to its shortest bond (to O)", "isotope": "127I", "quadrupole_coupling_size_MHz": 994, "highest_NQR_line_MHz": 286}, "O1": {"Vzz_1e21_V_per_m2": 14.9, "asymmetry": 0.13, "isotope": "17O", "quadrupole_coupling_size_MHz": 9.22, "highest_NQR_line_MHz": 2.76}, "O2": {"Vzz_1e21_V_per_m2": 14.8, "asymmetry": 0.22, "isotope": "17O", "quadrupole_coupling_size_MHz": 9.19, "highest_NQR_line_MHz": 2.73}, "O3": {"Vzz_1e21_V_per_m2": 14.6, "asymmetry": 0.4, "isotope": "17O", "quadrupole_coupling_size_MHz": 9.05, "highest_NQR_line_MHz": 2.64}}}, "structure": {"cell": {"a": 10.877, "c": 11.068}, "sites": [["Sr", "3a", 0, 0, 0], ["Sn", "3b", 0, 0, 0.5], ["I", "18f", 0.0414, 0.2692, 0.7167], ["O", "18f", 0.0536, 0.5431, 0.7194], ["O", "18f", 0.0624, 0.8634, 0.8008], ["O", "18f", 0.0541, 0.8767, 0.3954]], "relaxed_in": "r²SCAN", "starting_structure": "a calculated one from the Open Quantum Materials Database"}, "ground_state": {"method": "r²SCAN", "program": "dft", "energy_above_hull_meV_per_atom": 0, "magnetic_order": "none"}, "notes_on_the_results": {"notes": ["By Löwdin's projections, I's p orbital along the axis of Vzz holds 1.17 electrons, and the two across it 0.83 each on average. These counts move charge from anions to cations, so they compare only between sites with like neighbours, and to about 0.03 electron. In our tests such counts followed large changes of a gradient, but not always those of about 10%."]}, "run_times": {"this_property": ["r²SCAN single point with electric field gradients (26 atoms, 5×5×5 k-mesh): 14 s on 16 vCPUs (Intel Xeon).", "r²SCAN single point (26 atoms, 5×5×5 k-mesh): 19 s on 16 vCPUs (Intel Xeon).", "Together these used 8.8 vCPU-minutes."]}}